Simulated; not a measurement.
{"formula": "ZrP2", "space_group": "I4/mcm", "property": "plasma frequency and Fermi velocity", "method": {"name": "r²SCAN", "program": "The DFT code and BoltzTraP2 26.3.1", "known_error": "In our tests on 28 metals, its plasma frequencies missed the measured ones by 13% in the median and were mostly too high, most of all in the magnets Fe and FeSn, at 1.7 and 2.6 times the measured."}, "notes": ["BoltzTraP2 interpolated the bands from 183 irreducible k-points. The sums over the Fermi surface are at 300 K, without spin–orbit coupling. The plasma frequency is Drude's, unscreened. All electrons are taken to have one mean free path λ, which isn't calculated. Correlations that make electrons heavier are left out."], "values": {"plasma_frequency_eV": 3.22, "rms_fermi_velocity_1e5_m_per_s": 6.98, "resistivity_times_mean_free_path_1e-16_ohm_m2": 33.6, "lowest_plasma_frequency_eV": 2.95, "highest_plasma_frequency_eV": 3.69, "resistivity_times_mean_free_path_along_best_axis_1e-16_ohm_m2": 26.2, "resistivity_times_mean_free_path_along_worst_axis_1e-16_ohm_m2": 39.2}, "structure": {"cell": {"a": 5.621, "c": 6.648}, "sites": [["Zr", "4a", 0, 0, 0.25], ["P", "8h", 0.1366, 0.6366, 0]], "relaxed_in": "r²SCAN", "starting_structure": "a calculated one from the Alexandria database"}, "ground_state": {"method": "r²SCAN", "program": "dft", "energy_above_hull_meV_per_atom": 0, "magnetic_order": "none"}, "notes_on_the_results": {"notes": ["The plasma frequency is 2.95 eV in the ab plane and 3.69 along c, with a root mean square of 3.22. On their own k-mesh, these sums have 0.14 states per eV and atom at the Fermi level.", "The resistivity times λ is 39.2 × 10⁻¹⁶ Ω m² in the ab plane and 26.2 along c, with a harmonic mean of 33.6."]}, "run_times": {"this_property": ["r²SCAN single point with band energies, 3 runs (6 atoms, 432 k-points): from 7 s (bands at 75 k-points) to 13 s (bands at 320 k-points) on 4 vCPUs (AMD EPYC), summing to 30 s.", "BoltzTraP2, band interpolation and Boltzmann transport, 2 runs (6 atoms, 2 bands): 4 s (75 irreducible k-points) and 5 s (183 irreducible k-points) on 4 vCPUs (AMD EPYC).", "Together these used 2.6 vCPU-minutes."]}}